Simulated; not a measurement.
{"formula": "Li2BaGeTeSe3", "space_group": "Cm", "property": "orbital make-up of the electronic states", "method": {"name": "r²SCAN+rVV10, with Löwdin's projections of the states", "program": "our DFT code", "known_error": "In our tests on 61 crystals, our DFT code and VASP agreed within 0.05 eV on a centre and 1 point on a share nine times in ten, but another choice of orbitals often changes a share by 10 to 60% of itself, and typically moves a centre by 0.1 eV, or by 0.3 for an early metal's d and 0.7 for a metal's p."}, "notes": ["Our DFT code projects the states on free atoms' orbitals, made orthogonal by Löwdin's method, and our own script averages over energy, so counts and shares are approximate.", "A shell's centre is the mean energy of the middle 80% of its filled states, over all its element's atoms, and its marks are the means around their 10% and 90% points. Its count includes its share of the bonds, so a formally empty shell has one too.", "Energies are from the valence-band top, and states are counted down to −17 eV. A shell may have gaps between its marks, so its centre is a mean and needn't be a level. Weight in a distant band can pull a mark far out, and the centre too.", "The shares of the highest filled and the lowest empty state are means over any states that are degenerate with them. Those within 0.3 eV can differ, since a flatter band nearby can outweigh that state.", "The rest of the states lies in shells that aren't named, such as most elements' outer s, or in no orbital, as between the atoms. Most metals' empty p shells aren't projected on, so their neighbours' counts and shares take in part of that weight.", "The empty d shell of Ba is projected on for the shares, and not for the counts.", "The d shell of Ba is wide enough to take in part of the neighbours' states, so its weight in the filled states can be too high.", "These states are calculated without spin–orbit coupling, which would split Ba 5p, Se 4p and Te 5p.", "The remaining notes are on the crystal's structure and ground state.", "The gap in r²SCAN+rVV10 is typically 20 to 30% too narrow, by our tests."], "values": {"filled_shells": {"Ba 5p": {"electrons_per_atom": 6.0, "centre_eV": -12.61, "lower_mark_eV": -13.1, "upper_mark_eV": -11.8}, "Ge 4s": {"electrons_per_atom": 1.3, "centre_eV": -9.33, "lower_mark_eV": -13.6, "upper_mark_eV": -7.1}, "Ge 4p": {"electrons_per_atom": 2.3, "centre_eV": null, "lower_mark_eV": null, "upper_mark_eV": -2.5}, "Te 5s": {"electrons_per_atom": 1.8, "centre_eV": -10.22, "lower_mark_eV": -11.2, "upper_mark_eV": -6.8}, "Te 5p": {"electrons_per_atom": 4.8, "centre_eV": -1.59, "lower_mark_eV": -4.0, "upper_mark_eV": -0.5}, "Se 4p": {"electrons_per_atom": 4.9, "centre_eV": -2.02, "lower_mark_eV": -4.4, "upper_mark_eV": -0.8}}, "shares_within_0.3_eV_of_the_valence_band_top_percent": {"Se 4p": 52, "Te 5p": 44, "Ba 5d": 1, "Ge 4p": 1, "the rest": 2}, "shares_within_0.3_eV_of_the_conduction_band_bottom_percent": {"Ge 4s": 30, "Se 4p": 29, "Ba 5d": 21, "Te 5p": 13, "Ge 4p": 1, "the rest": 7}, "shares_of_the_highest_filled_state_percent": {"Se 4p": 57, "Te 5p": 41, "the rest": 1}, "shares_of_the_lowest_empty_state_percent": {"Ge 4s": 31, "Se 4p": 27, "Ba 5d": 24, "Te 5p": 12, "the rest": 6}}, "structure": {"cell": {"a": 8.482, "b": 9.884, "c": 6.609, "beta": 129.01}, "sites": [["Li", "4b", 0, 0.237, 0], ["Ba", "2a", 0.4906, 0, 0.516], ["Ge", "2a", 0.9611, 0, 0.4766], ["Te", "2a", 0.3322, 0, 0.8945], ["Se", "2a", 0.9445, 0, 0.106], ["Se", "4b", 0.3076, 0.3046, 0.4892]], "relaxed_in": "r²SCAN+rVV10", "starting_structure": "a calculated one from the Open Quantum Materials Database"}, "ground_state": {"method": "r²SCAN+rVV10", "program": "our DFT code", "energy_above_hull_meV_per_atom": 15, "magnetic_order": "none"}, "notes_on_the_results": {"notes": ["Part of Ge 4p lies far down, among the s bands, which pull its lower mark down to −12.4 eV, and can pull its centre too, which comes out at −5.22 eV, so neither is given as a value.", "The highest energy at which Ba 5p holds most of the states is −12.43 eV, with no empty range between that and the next filled states."]}, "run_times": {"this_property": ["Our DFT code, r²SCAN+rVV10 single point with density of states, 2 runs (8 atoms, 5×5×5 k-mesh, 1,100-point k-mesh for the density of states): 59 to 72 s each on 16 vCPUs (Intel Xeon).", "Of these, the runs added for the analysis of the shells (methods run: r²SCAN+rVV10) used 19 vCPU-minutes.", "Of these, the runs added for the analysis of the band edges (methods run: r²SCAN+rVV10) used 16 vCPU-minutes.", "A calculation may also rest on runs that weren't added for it."]}}